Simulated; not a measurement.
{"formula": "Ti2VAuN", "space_group": "P4/mmm", "property": "magnetocrystalline anisotropy and orbital moments", "method": {"name": "r²SCAN with spin–orbit coupling, in the projected form, by second variation, summed by tetrahedra", "program": "dft", "known_error": "On 20 ferromagnetic metals in our tests, given their measured structures and orders, it had the measured easy direction for 16 and the anisotropy constant within a factor of two for 10, but another order can reverse its sign. r²SCAN has no unique form for spins that can tilt. On 60 random magnets with small cells, in the DFT code but with smearing, older PAW data and coarser k-meshes, the spin–orbit part in its multicollinear form, which we trust less, differed from the projected form's by a median of 21%, and had the other sign for 6. In the projected form, second variation came within 10% of self-consistent runs for 56 of the 58 of those that had both."}, "notes": ["In the calculated order, spins are opposed in all of the V–V pairs at 4.00 Å and in none at 4.12 Å. The real crystal's pattern can be another.", "With so heavy an element, second variation can be a third off a self-consistent result.", "The anisotropy is for 0 K, and includes the dipolar energy. We haven't tested the orbital moments against measurements.", "The remaining notes are on the crystal's structure and ground state.", "r²SCAN can give a metal moments that are too large, or that the real one lacks, and can choose the wrong order."], "structure": {"cell": {"a": 4.119, "c": 3.995}, "sites": [["Ti", "2e", 0, 0.5, 0.5], ["V", "1a", 0, 0, 0], ["Au", "1c", 0.5, 0.5, 0], ["N", "1b", 0, 0, 0.5]], "relaxed_in": "r²SCAN", "starting_structure": "a calculated one from the Alexandria database"}, "values": {"anisotropy_constant_MJ_per_m3": -0.72, "anisotropy_energy_meV_per_magnetic_atom": -0.31, "easy_plane_at_right_angles_to": "c", "direction_is_clear_of_the_k_point_error": true, "orbital_moments_μB": {"spins along c": {"V": 0.007}, "spins along a": {"V": -0.018}}}, "ground_state": {"method": "r²SCAN", "program": "dft", "energy_above_hull_meV_per_atom": 0, "magnetic_order": "antiferromagnetic"}, "notes_on_the_results": {"notes": ["Spin–orbit coupling is added to the collinear state by second variation. In r²SCAN the spin moments within atomic spheres are V ±1.38 μB.", "The spins lie in the plane at right angles to c. Along c they cost 0.306 meV per magnetic atom more, so K = −0.72 MJ/m³, to within about 0.02 from the k-points and how they are summed.", "In meV per magnetic atom, the energy along a less that along c is made of −0.298 from spin–orbit coupling in second variation with smearing, +0.010 from removing the smearing and −0.018 from the dipolar fields between the atoms (without a sample's shape). Half the change in each element's spin–orbit energy is Ti −0.004, V −0.038, Au −0.228, N +0.000. That splits what two elements cause together equally between them, and would add up to the first part if second order were exact.", "Orbital moments are means over a site's atoms, projected on orthogonalised (Löwdin) atomic orbitals, in second variation, and positive where parallel to the atom's spin.", "The dipolar part is summed over the spin density of the run without spin–orbit coupling. It leaves out each atom's field on itself, taking an atom to be all the points that lie nearest to it. With touching spheres as the atoms, it would be −0.025 meV per magnetic atom, in place of −0.018.", "In its projected form, r²SCAN sees the spin density only along the direction that is being tested, so a tilt of the spins away from that direction has no exchange field.", "The finest k-mesh has 10,935 points. The directions' energies are summed on it by tetrahedra, which have no smearing but converge more slowly with the k-mesh. The density, the spin and orbital moments and the elements' shares have a Gaussian smearing of 0.1 eV. The PAW data and the cutoff, of 561 eV, are the defaults of the DFT code."]}, "run_times": {"this_property": ["r²SCAN single point (10 atoms, 405 k-points, spin-polarised): 20 s on 4 vCPUs (Intel Xeon).", "NumPy and SciPy, dipolar sum over the spin density: 5 s on 4 vCPUs (Intel Xeon).", "r²SCAN single point with force-theorem magnetic anisotropy, continued from the converged state, 2 runs (10 atoms, 405 k-points, spin-polarised): 4.5 min (3,240-point k-mesh for the non-self-consistent bands) and 9.1 min (10,935-point k-mesh for the non-self-consistent bands) on 4 vCPUs (Intel Xeon).", "Together these used 56 vCPU-minutes."]}}